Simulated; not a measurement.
{"material": "amorphous Nd₀.₆Al₀.₄O₁.₅ on InAlAs₂", "family": "amorphous insulators on silicon, germanium and other cubic channels", "design": {"channel": "InAlAs2", "host": "Nd", "guest": "Al", "share": 0.4, "nitrogen": 0}, "what": "one periodic stack of amorphous Nd₀.₆Al₀.₄O₁.₅ and InAlAs₂(001), with two interfaces", "formula": "Al47In24Nd35As40O99", "method": "A stack is periodic, with two abrupt interfaces on InAlAs₂(001), and has no native oxide, interlayer, hydrogen or fixed charge. Both of the channel's faces end in Al and In. The insulator has just enough extra anions to take the electrons of the faces' cut bonds. The channel is an unstrained, ordered cell of eight atoms, and not a random alloy. The insulator was melted and quenched between the faces by the learned potential PET-MAD, with every mass set to 25 u, under restraints that keep the channel whole, its back bonds free of anions, the anions apart and the film unpolarised. Then r²SCAN relaxed it for up to about eight steps at one k-point, with the channel's inner planes held, and lined up the two sides by the potentials at their atoms. The insulator's edges are medians over 6 cells of the glass alone, which PET-MAD quenched and r²SCAN relaxed. They are from PBE0 with 1/ε∞ of exact exchange, in one snapshot of PET-MAD's zero-point and 300 K vibrations. The channel's edges are HSE06's at r²SCAN's lattice, with the valence edge raised as spin–orbit coupling raises r²SCAN's. The code is our DFT code, but for the channel's lattice and spin–orbit shift and the glass's ε∞, which are VASP's.", "check_against_measurements": {"summary": "This method failed its check, against internal photoemission from one group on 12 channels and photoemission from seven groups on silicon. Between channels, a change in the insulator's conduction edge over the channel's valence edge was 0.68 eV off (root mean square), where 0.5 was allowed and predicting no change gives 0.70. A change of insulator was 0.69 eV off for electrons, against 0.64, and 0.87 for holes, against 0.92. Without silica, both were about twice as far off as predicting no change. Against internal photoemission, the conduction edges of insulators other than silica lay 0.5 eV too low on silicon, on average, and 0.5 eV too high on germanium. Barriers for holes were 0.7 eV too high on average, and Al₂O₃'s and HfO₂'s on silicon 0.9 to 2.3 eV too high. Nine of the alloy channels weren't compared, SiGe among them. The channel's gap, which the barrier for electrons subtracts, is unchecked, as are the density, the permittivity and the bonds.", "properties": {}}, "known_limit": "Where our DFT code holds a lanthanide's 4f shell in the core, it uses pslibrary's PAW files with an added f projector. That projector was set by agreement with VASP, so a repeat in VASP isn't wholly independent.", "caveats": ["The potential feels no long-range field, and it sets where the ions near the interface end up, and so the interface's dipole. Melting eight pairs again in r²SCAN moved their mean barriers by up to 0.7 eV, and the standard errors leave that out.", "A stack has a gap if r²SCAN gives it over 0.3 eV at its one k-point. The others are averaged in, and the mean is unsound if they are the majority.", "The learned potential treated Nd as La. DFT has Nd with its 4f shell in the core, so the edges leave out any 4f levels.", "By our own rule, a cell is partly crystallised if its cations' strongest Bragg peak is over half a perfect crystal's. Glassy ones have 0.15 to 0.4 of it, and some lie between.", "The hybrid's gaps of these glasses can miss those of real films by about 2 eV either way. Silica's is 9.9 eV against a measured 8.9 (Afanas'ev and Stesmans, 2000)."], "this_stack": {"electron_barrier_ev": 2.304, "hole_barrier_ev": 2.163, "r2scan_gap_at_one_k_point_ev": 1.97}, "mean_of_all_stacks": {"electron_barrier_ev": 1.884, "hole_barrier_ev": 2.581, "percent_with_a_gap": 100.0}, "partly_crystallised": false, "strongest_bragg_peak_of_the_cations": 0.172, "mean_atom_of_the_channel_faces": {"bonds_to_insulator_anions": 2.0, "bonds_to_insulator_cations": 0.188, "bonds_along_the_face": 0.0, "share_with_under_four_bonds": 0.0}, "largest_force_left_ev_angstrom": 0.135, "quench_ps": 13.8, "structure_from_learned_potential": {"lattice_angstrom": [[11.771, 0.0, 0.0], [0.0, 11.771, 0.0], [0.0, 0.0, 33.914]], "sites_fractional": [["Al", 0.0102, 0.0144, 0.4314], ["In", 0.2381, 0.2099, 0.4306], ["Al", 0.9868, 0.4771, 0.431], ["In", 0.2627, 0.753, 0.4352], ["Al", 0.4794, 0.9694, 0.4407], ["In", 0.7646, 0.256, 0.4304], ["Al", 0.5231, 0.5205, 0.4316], ["In", 0.7607, 0.7348, 0.4297], ["As", 0.1192, 0.3626, 0.3913], ["As", 0.3952, 0.1095, 0.3914], ["As", 0.1149, 0.8691, 0.3929], ["As", 0.3883, 0.6255, 0.3902], ["As", 0.6057, 0.3626, 0.3913], ["As", 0.8904, 0.1271, 0.3866], ["As", 0.6171, 0.8732, 0.3953], ["As", 0.9007, 0.621, 0.3859], ["Al", 0.0026, 0.2515, 0.3448], ["In", 0.2484, 0.9958, 0.3475], ["Al", 0.005, 0.7534, 0.3456], ["In", 0.2491, 0.4974, 0.348], ["Al", 0.4959, 0.2431, 0.3468], ["In", 0.7477, 0.9987, 0.3478], ["Al", 0.5026, 0.7514, 0.3473], ["In", 0.7458, 0.4953, 0.3479], ["As", 0.1142, 0.125, 0.3037], ["As", 0.3858, 0.375, 0.3037], ["As", 0.1142, 0.625, 0.3037], ["As", 0.3858, 0.875, 0.3037], ["As", 0.6142, 0.125, 0.3037], ["As", 0.8858, 0.375, 0.3037], ["As", 0.6142, 0.625, 0.3037], ["As", 0.8858, 0.875, 0.3037], ["Al", 0.0, 0.0, 0.2603], ["In", 0.25, 0.25, 0.2603], ["Al", 0.0, 0.5, 0.2603], ["In", 0.25, 0.75, 0.2603], ["Al", 0.5, 0.0, 0.2603], ["In", 0.75, 0.25, 0.2603], ["Al", 0.5, 0.5, 0.2603], ["In", 0.75, 0.75, 0.2603], ["As", 0.1142, 0.375, 0.2169], ["As", 0.3858, 0.125, 0.2169], ["As", 0.1142, 0.875, 0.2169], ["As", 0.3858, 0.625, 0.2169], ["As", 0.6142, 0.375, 0.2169], ["As", 0.8858, 0.125, 0.2169], ["As", 0.6142, 0.875, 0.2169], ["As", 0.8858, 0.625, 0.2169], ["Al", 0.0, 0.25, 0.1735], ["In", 0.25, 0.0, 0.1735], ["Al", 0.0, 0.75, 0.1735], ["In", 0.25, 0.5, 0.1735], ["Al", 0.5, 0.25, 0.1735], ["In", 0.75, 0.0, 0.1735], ["Al", 0.5, 0.75, 0.1735], ["In", 0.75, 0.5, 0.1735], ["As", 0.1142, 0.125, 0.1302], ["As", 0.3858, 0.375, 0.1302], ["As", 0.1142, 0.625, 0.1302], ["As", 0.3858, 0.875, 0.1302], ["As", 0.6142, 0.125, 0.1302], ["As", 0.8858, 0.375, 0.1302], ["As", 0.6142, 0.625, 0.1302], ["As", 0.8858, 0.875, 0.1302], ["Al", 0.9969, 0.0016, 0.0889], ["In", 0.2516, 0.2555, 0.0852], ["Al", 0.0035, 0.4949, 0.0871], ["In", 0.2424, 0.7563, 0.0876], ["Al", 0.4972, 0.0059, 0.0869], ["In", 0.745, 0.2576, 0.0881], ["Al", 0.4983, 0.5015, 0.0861], ["In", 0.7526, 0.7461, 0.0857], ["As", 0.111, 0.3735, 0.0397], ["As", 0.3995, 0.1408, 0.0416], ["As", 0.1026, 0.8794, 0.0444], ["As", 0.376, 0.6282, 0.0436], ["As", 0.6136, 0.3752, 0.0408], ["As", 0.8963, 0.1399, 0.0476], ["As", 0.6127, 0.8799, 0.0439], ["As", 0.8954, 0.619, 0.0434], ["Al", 0.0265, 0.2192, 0.9964], ["In", 0.244, 0.0172, 0.0103], ["Al", 0.0114, 0.7401, 0.9991], ["In", 0.2104, 0.5333, 0.999], ["Al", 0.5325, 0.2365, 0.9911], ["In", 0.7439, 0.0324, 0.0113], ["Al", 0.4512, 0.793, 0.0051], ["In", 0.7663, 0.4894, 0.0002], ["O", 0.6519, 0.8096, 0.815], ["Nd", 0.6812, 0.6362, 0.775], ["Nd", 0.0143, 0.902, 0.5377], ["O", 0.4248, 0.8587, 0.6461], ["Nd", 0.0991, 0.5885, 0.7978], ["O", 0.6018, 0.5922, 0.8361], ["O", 0.3507, 0.7471, 0.5716], ["Nd", 0.36, 0.8163, 0.7454], ["O", 0.7278, 0.2692, 0.5693], ["Al", 0.1119, 0.6059, 0.5074], ["O", 0.3273, 0.2015, 0.9101], ["O", 0.1937, 0.6558, 0.8695], ["O", 0.1935, 0.3631, 0.6074], ["Al", 0.432, 0.3172, 0.9029], ["Al", 0.9062, 0.382, 0.9286], ["O", 0.144, 0.2131, 0.7645], ["Al", 0.4632, 0.7939, 0.601], ["O", 0.9623, 0.2665, 0.9541], ["O", 0.2695, 0.6843, 0.7027], ["Nd", 0.5681, 0.0923, 0.8441], ["O", 0.6718, 0.3618, 0.801], ["O", 0.0176, 0.4771, 0.9253], ["Nd", 0.052, 0.3622, 0.7282], ["Al", 0.2397, 0.3649, 0.6562], ["O", 0.7227, 0.1282, 0.7048], ["Nd", 0.4244, 0.8953, 0.9204], ["O", 0.8433, 0.3609, 0.7029], ["Nd", 0.3656, 0.9418, 0.5242], ["Al", 0.5599, 0.4163, 0.5132], ["O", 0.4801, 0.3203, 0.9543], ["Al", 0.5359, 0.342, 0.7814], ["O", 0.4618, 0.7561, 0.8703], ["O", 0.9457, 0.4276, 0.7859], ["Nd", 0.6232, 0.1203, 0.5375], ["O", 0.8857, 0.3424, 0.8772], ["O", 0.7751, 0.1759, 0.4856], ["O", 0.8424, 0.5419, 0.6446], ["Nd", 0.4924, 0.532, 0.963], ["O", 0.7338, 0.5921, 0.7097], ["O", 0.8572, 0.4138, 0.4474], ["O", 0.6775, 0.0405, 0.7852], ["Al", 0.9701, 0.8238, 0.8309], ["Nd", 0.015, 0.4992, 0.6107], ["Al", 0.1415, 0.6178, 0.692], ["O", 0.2892, 0.4791, 0.9487], ["O", 0.9166, 0.1067, 0.645], ["O", 0.9002, 0.2178, 0.8194], ["O", 0.0395, 0.6115, 0.7301], ["O", 0.509, 0.1932, 0.6684], ["O", 0.7905, 0.9802, 0.5359], ["O", 0.6635, 0.6178, 0.9819], ["O", 0.7394, 0.1546, 0.889], ["Nd", 0.6694, 0.4191, 0.8701], ["Nd", 0.1763, 0.8534, 0.6401], ["Nd", 0.2354, 0.8354, 0.848], ["O", 0.0656, 0.6753, 0.6514], ["O", 0.395, 0.0065, 0.8595], ["Nd", 0.0381, 0.0707, 0.8058], ["O", 0.9178, 0.9564, 0.466], ["Al", 0.7592, 0.5147, 0.468], ["O", 0.3806, 0.3954, 0.6706], ["Nd", 0.0745, 0.155, 0.6099], ["Nd", 0.8815, 0.3173, 0.5347], ["O", 0.977, 0.1109, 0.5235], ["Al", 0.8705, 0.1884, 0.8702], ["O", 0.3261, 0.3871, 0.8703], ["O", 0.1179, 0.6657, 0.9757], ["O", 0.358, 0.8966, 0.9887], ["Nd", 0.5986, 0.7668, 0.6849], ["O", 0.2965, 0.6951, 0.7963], ["O", 0.9488, 0.1186, 0.7426], ["O", 0.5329, 0.8993, 0.7248], ["O", 0.5213, 0.0215, 0.4859], ["O", 0.0554, 0.522, 0.4718], ["Nd", 0.1716, 0.0801, 0.7106], ["O", 0.499, 0.7452, 0.9594], ["Nd", 0.7194, 0.7834, 0.953], ["Nd", 0.0255, 0.6621, 0.9061], ["O", 0.1043, 0.3851, 0.8437], ["Al", 0.6076, 0.7331, 0.8571], ["O", 0.2085, 0.4478, 0.7629], ["O", 0.3292, 0.0107, 0.7394], ["O", 0.7746, 0.8353, 0.6585], ["O", 0.6409, 0.4086, 0.6562], ["O", 0.5951, 0.9821, 0.9114], ["O", 0.3352, 0.372, 0.5393], ["O", 0.4739, 0.4951, 0.4789], ["Nd", 0.7564, 0.2175, 0.636], ["O", 0.6471, 0.0689, 0.609], ["O", 0.2001, 0.1299, 0.8411], ["O", 0.1588, 0.4769, 0.6769], ["O", 0.0154, 0.701, 0.5293], ["O", 0.0961, 0.8648, 0.8034], ["O", 0.4318, 0.4418, 0.7945], ["O", 0.6379, 0.1428, 0.9745], ["Nd", 0.8966, 0.7064, 0.6914], ["Nd", 0.6918, 0.5485, 0.5906], ["Nd", 0.0192, 0.9835, 0.9301], ["O", 0.5404, 0.3593, 0.7294], ["Nd", 0.3734, 0.5164, 0.7324], ["O", 0.5836, 0.7107, 0.6137], ["O", 0.9329, 0.7901, 0.9591], ["O", 0.658, 0.5811, 0.4371], ["Al", 0.7616, 0.4687, 0.6818], ["O", 0.1148, 0.2617, 0.5397], ["O", 0.541, 0.2687, 0.8718], ["Nd", 0.72, 0.8827, 0.5918], ["O", 0.2337, 0.6811, 0.4912], ["O", 0.1588, 0.5174, 0.5477], ["Nd", 0.1738, 0.356, 0.9106], ["O", 0.2786, 0.1865, 0.4905], ["O", 0.2237, 0.9709, 0.9088], ["O", 0.7876, 0.7153, 0.5641], ["O", 0.7097, 0.7254, 0.894], ["O", 0.3706, 0.8787, 0.4569], ["Al", 0.3831, 0.239, 0.5231], ["O", 0.5065, 0.4784, 0.9003], ["O", 0.9473, 0.316, 0.6023], ["O", 0.5349, 0.4992, 0.556], ["O", 0.5111, 0.6624, 0.7392], ["O", 0.9815, 0.1001, 0.8805], ["O", 0.2379, 0.0442, 0.6417], ["Nd", 0.4409, 0.0594, 0.6239], ["O", 0.7745, 0.8138, 0.7458], ["Al", 0.1981, 0.3731, 0.556], ["O", 0.7054, 0.4335, 0.5056], ["O", 0.8199, 0.6444, 0.4833], ["O", 0.0471, 0.933, 0.5997], ["O", 0.1015, 0.1108, 0.455], ["O", 0.8724, 0.9236, 0.8139], ["Nd", 0.7907, 0.2393, 0.7565], ["O", 0.4106, 0.1284, 0.5579], ["Al", 0.7429, 0.9031, 0.7883], ["O", 0.1585, 0.2526, 0.6763], ["Al", 0.6946, 0.0768, 0.9301], ["Al", 0.5188, 0.3385, 0.6782], ["O", 0.031, 0.8509, 0.8786], ["O", 0.887, 0.5128, 0.5554], ["O", 0.5172, 0.9092, 0.5723], ["Al", 0.2819, 0.0872, 0.8812], ["O", 0.9533, 0.676, 0.8329], ["O", 0.0644, 0.9109, 0.6926], ["Nd", 0.2748, 0.2907, 0.8072], ["Nd", 0.3646, 0.5789, 0.5348], ["Al", 0.8571, 0.0568, 0.498], ["O", 0.5217, 0.2745, 0.5086], ["Nd", 0.3902, 0.5702, 0.8494], ["Al", 0.1301, 0.1379, 0.5078], ["O", 0.1179, 0.1121, 0.9805], ["O", 0.4788, 0.2047, 0.7895], ["Nd", 0.8708, 0.9937, 0.6972], ["O", 0.1789, 0.0066, 0.5294], ["Nd", 0.5295, 0.0874, 0.732], ["Al", 0.9659, 0.355, 0.8296], ["O", 0.773, 0.4298, 0.942], ["O", 0.8033, 0.9962, 0.9531], ["Al", 0.877, 0.6461, 0.5313]]}, "structure_after_r2scan": {"lattice_angstrom": [[11.771, 0.0, 0.0], [0.0, 11.771, 0.0], [0.0, 0.0, 33.914]], "sites_fractional": [["Al", 0.0057, 0.0188, 0.4339], ["In", 0.2342, 0.2132, 0.4327], ["Al", 0.9822, 0.4776, 0.4316], ["In", 0.2569, 0.7524, 0.4367], ["Al", 0.4739, 0.9699, 0.4421], ["In", 0.7576, 0.2572, 0.4334], ["Al", 0.5185, 0.5165, 0.4321], ["In", 0.7534, 0.7333, 0.4308], ["As", 0.1174, 0.3647, 0.3919], ["As", 0.3908, 0.1118, 0.3927], ["As", 0.1101, 0.8709, 0.3945], ["As", 0.3855, 0.6269, 0.3912], ["As", 0.6032, 0.3609, 0.3911], ["As", 0.8859, 0.1302, 0.3884], ["As", 0.6134, 0.8735, 0.396], ["As", 0.8966, 0.6241, 0.3866], ["Al", 0.0012, 0.2509, 0.3459], ["In", 0.2469, 0.9948, 0.3488], ["Al", 0.0041, 0.7537, 0.3462], ["In", 0.2489, 0.4979, 0.3485], ["Al", 0.4933, 0.2412, 0.347], ["In", 0.7475, 0.9986, 0.3488], ["Al", 0.5012, 0.7503, 0.348], ["In", 0.7449, 0.4945, 0.3489], ["As", 0.1142, 0.125, 0.3037], ["As", 0.3858, 0.375, 0.3037], ["As", 0.1142, 0.625, 0.3037], ["As", 0.3858, 0.875, 0.3037], ["As", 0.6142, 0.125, 0.3037], ["As", 0.8858, 0.375, 0.3037], ["As", 0.6142, 0.625, 0.3037], ["As", 0.8858, 0.875, 0.3037], ["Al", 0.0, 0.0, 0.2603], ["In", 0.25, 0.25, 0.2603], ["Al", 0.0, 0.5, 0.2603], ["In", 0.25, 0.75, 0.2603], ["Al", 0.5, 0.0, 0.2603], ["In", 0.75, 0.25, 0.2603], ["Al", 0.5, 0.5, 0.2603], ["In", 0.75, 0.75, 0.2603], ["As", 0.1142, 0.375, 0.2169], ["As", 0.3858, 0.125, 0.2169], ["As", 0.1142, 0.875, 0.2169], ["As", 0.3858, 0.625, 0.2169], ["As", 0.6142, 0.375, 0.2169], ["As", 0.8858, 0.125, 0.2169], ["As", 0.6142, 0.875, 0.2169], ["As", 0.8858, 0.625, 0.2169], ["Al", 0.0, 0.25, 0.1735], ["In", 0.25, 0.0, 0.1735], ["Al", 0.0, 0.75, 0.1735], ["In", 0.25, 0.5, 0.1735], ["Al", 0.5, 0.25, 0.1735], ["In", 0.75, 0.0, 0.1735], ["Al", 0.5, 0.75, 0.1735], ["In", 0.75, 0.5, 0.1735], ["As", 0.1142, 0.125, 0.1302], ["As", 0.3858, 0.375, 0.1302], ["As", 0.1142, 0.625, 0.1302], ["As", 0.3858, 0.875, 0.1302], ["As", 0.6142, 0.125, 0.1302], ["As", 0.8858, 0.375, 0.1302], ["As", 0.6142, 0.625, 0.1302], ["As", 0.8858, 0.875, 0.1302], ["Al", 0.9967, 0.0018, 0.0874], ["In", 0.2515, 0.2557, 0.0845], ["Al", 0.0021, 0.4964, 0.0862], ["In", 0.2403, 0.7583, 0.087], ["Al", 0.4956, 0.0074, 0.0854], ["In", 0.744, 0.2588, 0.0873], ["Al", 0.4975, 0.5016, 0.0853], ["In", 0.7506, 0.7474, 0.0848], ["As", 0.1105, 0.3744, 0.0396], ["As", 0.3957, 0.1417, 0.0394], ["As", 0.1009, 0.8785, 0.0423], ["As", 0.3755, 0.6306, 0.0436], ["As", 0.6108, 0.3756, 0.0398], ["As", 0.8955, 0.143, 0.0463], ["As", 0.6108, 0.8803, 0.0425], ["As", 0.8947, 0.6222, 0.0425], ["Al", 0.0234, 0.2247, 0.9943], ["In", 0.2396, 0.0182, 0.0064], ["Al", 0.0068, 0.7405, 0.9955], ["In", 0.2105, 0.538, 0.999], ["Al", 0.5302, 0.241, 0.9882], ["In", 0.7421, 0.035, 0.01], ["Al", 0.4492, 0.7927, 0.0032], ["In", 0.7599, 0.4977, 0.9993], ["O", 0.6407, 0.8145, 0.8144], ["Nd", 0.6658, 0.6516, 0.7736], ["Nd", 0.0087, 0.9064, 0.5378], ["O", 0.3684, 0.8637, 0.6326], ["Nd", 0.0908, 0.6165, 0.7945], ["O", 0.5896, 0.5962, 0.8329], ["O", 0.3717, 0.7448, 0.5583], ["Nd", 0.3513, 0.8212, 0.7394], ["O", 0.7093, 0.2704, 0.5708], ["Al", 0.1009, 0.6032, 0.5093], ["O", 0.3102, 0.2187, 0.9048], ["O", 0.1884, 0.6711, 0.8645], ["O", 0.1751, 0.3758, 0.6125], ["Al", 0.4194, 0.3389, 0.9009], ["Al", 0.8967, 0.393, 0.925], ["O", 0.1341, 0.2193, 0.7672], ["Al", 0.4541, 0.7968, 0.5972], ["O", 0.9734, 0.2929, 0.9529], ["O", 0.2607, 0.6869, 0.7016], ["Nd", 0.5537, 0.1147, 0.8401], ["O", 0.6586, 0.3562, 0.801], ["O", 0.0027, 0.488, 0.9115], ["Nd", 0.0436, 0.368, 0.7341], ["Al", 0.2198, 0.3723, 0.6613], ["O", 0.706, 0.1364, 0.7052], ["Nd", 0.4182, 0.8895, 0.9194], ["O", 0.8364, 0.3729, 0.7092], ["Nd", 0.3651, 0.9352, 0.5246], ["Al", 0.5592, 0.4116, 0.5151], ["O", 0.4764, 0.3251, 0.9519], ["Al", 0.5201, 0.349, 0.7819], ["O", 0.4523, 0.7596, 0.8691], ["O", 0.9547, 0.4449, 0.7927], ["Nd", 0.6113, 0.1174, 0.5406], ["O", 0.8577, 0.3412, 0.8765], ["O", 0.765, 0.177, 0.4884], ["O", 0.8323, 0.5451, 0.646], ["Nd", 0.4895, 0.5367, 0.9614], ["O", 0.7272, 0.6023, 0.71], ["O", 0.8508, 0.4148, 0.4447], ["O", 0.6555, 0.0459, 0.7834], ["Al", 0.9598, 0.8375, 0.8295], ["Nd", 0.0019, 0.4992, 0.6116], ["Al", 0.1295, 0.627, 0.6914], ["O", 0.2869, 0.4809, 0.949], ["O", 0.893, 0.1097, 0.6448], ["O", 0.8801, 0.222, 0.8182], ["O", 0.0293, 0.6378, 0.7302], ["O", 0.488, 0.2004, 0.6702], ["O", 0.7859, 0.9858, 0.5394], ["O", 0.6586, 0.6271, 0.9822], ["O", 0.7159, 0.1384, 0.8853], ["Nd", 0.6554, 0.433, 0.8671], ["Nd", 0.1613, 0.8711, 0.6413], ["Nd", 0.2238, 0.8579, 0.8437], ["O", 0.0561, 0.6819, 0.6497], ["O", 0.4056, 0.0179, 0.8648], ["Nd", 0.027, 0.0852, 0.8085], ["O", 0.9143, 0.9606, 0.4689], ["Al", 0.755, 0.5128, 0.468], ["O", 0.3618, 0.4068, 0.6746], ["Nd", 0.0598, 0.1603, 0.6143], ["Nd", 0.8613, 0.3183, 0.5388], ["O", 0.9725, 0.1177, 0.5242], ["Al", 0.8463, 0.1874, 0.8684], ["O", 0.3064, 0.4088, 0.8697], ["O", 0.1104, 0.6608, 0.9725], ["O", 0.3565, 0.8972, 0.9871], ["Nd", 0.6052, 0.7702, 0.686], ["O", 0.2893, 0.7117, 0.7927], ["O", 0.9395, 0.1265, 0.7433], ["O", 0.5098, 0.9152, 0.7074], ["O", 0.5151, 0.0191, 0.4876], ["O", 0.0391, 0.5175, 0.475], ["Nd", 0.1579, 0.0873, 0.7137], ["O", 0.488, 0.7387, 0.9576], ["Nd", 0.711, 0.7888, 0.9491], ["Nd", 0.0269, 0.6755, 0.9022], ["O", 0.0915, 0.3279, 0.8485], ["Al", 0.5971, 0.7342, 0.8561], ["O", 0.1968, 0.4598, 0.7679], ["O", 0.3185, 0.0126, 0.7392], ["O", 0.7744, 0.8448, 0.6584], ["O", 0.6319, 0.4101, 0.6588], ["O", 0.5989, 0.9511, 0.9232], ["O", 0.3303, 0.3706, 0.546], ["O", 0.4699, 0.4869, 0.4792], ["Nd", 0.7356, 0.2193, 0.6373], ["O", 0.6319, 0.0734, 0.6111], ["O", 0.2044, 0.098, 0.8376], ["O", 0.135, 0.4813, 0.682], ["O", 0.0061, 0.7043, 0.5305], ["O", 0.0813, 0.8775, 0.8002], ["O", 0.4172, 0.4485, 0.796], ["O", 0.6345, 0.144, 0.9727], ["Nd", 0.8888, 0.7091, 0.6883], ["Nd", 0.6833, 0.5642, 0.5937], ["Nd", 0.0105, 0.9879, 0.9281], ["O", 0.5225, 0.3747, 0.7305], ["Nd", 0.3605, 0.5243, 0.7352], ["O", 0.5735, 0.7233, 0.6182], ["O", 0.9302, 0.7944, 0.9555], ["O", 0.6523, 0.5796, 0.4373], ["Al", 0.7527, 0.473, 0.6844], ["O", 0.1253, 0.2443, 0.5489], ["O", 0.525, 0.287, 0.8683], ["Nd", 0.7116, 0.8919, 0.5942], ["O", 0.2248, 0.6688, 0.49], ["O", 0.1483, 0.5135, 0.5491], ["Nd", 0.1624, 0.3638, 0.9121], ["O", 0.2715, 0.1939, 0.4925], ["O", 0.2246, 0.9726, 0.9097], ["O", 0.7759, 0.7221, 0.5657], ["O", 0.7005, 0.7173, 0.8917], ["O", 0.3665, 0.8768, 0.4576], ["Al", 0.3741, 0.238, 0.5274], ["O", 0.4927, 0.4894, 0.8986], ["O", 0.9333, 0.3208, 0.6027], ["O", 0.5386, 0.5069, 0.5548], ["O", 0.5017, 0.6754, 0.7378], ["O", 0.9618, 0.1054, 0.8799], ["O", 0.2243, 0.0605, 0.6456], ["Nd", 0.4249, 0.0571, 0.6254], ["O", 0.7501, 0.8267, 0.7439], ["Al", 0.1913, 0.3711, 0.5616], ["O", 0.702, 0.4201, 0.5022], ["O", 0.8097, 0.6438, 0.485], ["O", 0.0438, 0.9531, 0.5983], ["O", 0.0961, 0.1181, 0.456], ["O", 0.8585, 0.9346, 0.8129], ["Nd", 0.7783, 0.2399, 0.7564], ["O", 0.4002, 0.1207, 0.5597], ["Al", 0.728, 0.9124, 0.7883], ["O", 0.1386, 0.259, 0.6806], ["Al", 0.6874, 0.0671, 0.9298], ["Al", 0.5015, 0.3464, 0.68], ["O", 0.0288, 0.8659, 0.8758], ["O", 0.8691, 0.5168, 0.5576], ["O", 0.5187, 0.9151, 0.5729], ["Al", 0.2804, 0.0895, 0.8818], ["O", 0.9466, 0.69, 0.8332], ["O", 0.0495, 0.9264, 0.6931], ["Nd", 0.2605, 0.2958, 0.8116], ["Nd", 0.3586, 0.5689, 0.5315], ["Al", 0.8507, 0.0611, 0.5009], ["O", 0.5129, 0.2716, 0.5129], ["Nd", 0.3741, 0.5834, 0.8473], ["Al", 0.1277, 0.1358, 0.5104], ["O", 0.1076, 0.1122, 0.9775], ["O", 0.4597, 0.2113, 0.788], ["Nd", 0.8587, 0.0039, 0.6979], ["O", 0.1745, 0.994, 0.5237], ["Nd", 0.5143, 0.0935, 0.7305], ["Al", 0.9549, 0.3539, 0.8324], ["O", 0.7653, 0.4364, 0.9415], ["O", 0.808, 0.0035, 0.9524], ["Al", 0.8658, 0.6505, 0.5333]]}, "definitions": "The barrier for holes is the channel's valence edge less the insulator's, and that for electrons is the insulator's conduction edge less the channel's. By our own rule, the glass's valence edge passes over one filled level for every 20 anions, which in oxides usually puts it 0.2 to 0.7 eV under the highest, and with nitrogen can put it further. Its conduction edge passes over up to as many empty levels that are spread over fewer than ten atoms.", "run_times": ["r²SCAN and HSE06 on the channel's crystal in our DFT code (8 atoms): 322 s on 16 vCPUs (Intel Xeon).", "melt, quench and vibrations of the glass with PET-MAD, 6 runs (100 atoms): 2,372 to 2,527 s each on 4 vCPUs (AMD EPYC).", "r²SCAN relaxation of the glass in our DFT code, 6 runs (100 atoms): 138 to 593 s each on 16 vCPUs (AMD EPYC, Intel Xeon).", "levels of the glass in our DFT code, once with HSE06 and twice with dielectric-dependent PBE0, 6 runs (100 atoms): 225 to 535 s each on 16 vCPUs (AMD EPYC, Intel Xeon).", "melt and quench of the insulator on the channel with PET-MAD, 10 runs (245 atoms): 503 to 3,992 s each on 16 vCPUs (AMD EPYC, Intel Xeon).", "r²SCAN relaxation of the stack in our DFT code, 10 runs (245 atoms): 330 to 932 s each on 16 vCPUs (Intel Xeon)."]}